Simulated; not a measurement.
{"material": "amorphous SiO₂/largely crystalline HfO₂ with an oxide layer of 50% Pb and 50% Ti", "family": "dipole layers between amorphous silica and largely crystalline hafnia", "design": {"dopant": "Ti", "codopant": "Pb", "share": 50}, "added_cations_1e14_per_cm2": {"Pb": 3.63, "Ti": 3.63}, "method": "Learned potentials made this structure. NEP89 quenched the two films, and PET-MAD relaxed them, and then, with every mass set to 25 u, melted the middle of the stack at 5000 K, held it at 3200 K for 4.5 ps, cooled it to 1400 K in 9 ps and then to 100 K, and relaxed it. r²SCAN at 500 eV (PAW, Γ point, dipole correction) then relaxed it for up to 12 steps, towards 0.12 eV/Å. Atoms tagged 0 stayed where the potentials put them, and those tagged 2 moved as one body. The undoped stacks' and crystalline oxides' values were calculated beforehand in the DFT code, with the same PAW files. A threshold shift is the vacuum step of a blank, which is the same stack with a layer of HfO₂, less this stack's.", "check_against_measurements": "This method missed its check: for six elements, differences between mean shifts were 0.32 V off, where 0.25 was allowed and predicting no change gives 0.44. That supports a large change's direction, and not its size. The other quantities are unchecked. No measured shift was compared for Pb. Measured with Ti alone, in other stacks: about +0.25 V for 1 nm of its oxide (Maeng et al., Applied Physics Letters 96, 082905, 2010).", "limits": "There is no silicon channel, gate metal or fixed charge, and the layer was put at the interface by hand. The potentials have no explicit long-range electrostatics. PET-MAD's energies favour large dipoles more than r²SCAN's do, so it probably exaggerates differences between layers. The slab's free faces can set its gap. The melt's height is fixed by an assumed volume for each oxide, which the added thickness mostly repeats.", "note": "This is one small glass. Its step scatters from glass to glass by 0.6 to 1.2 V, depending on the layer, so only the mean of many is a prediction. A state's shares are as the DFT code divides it among the atoms, and another division would give other shares.", "zero_of_the_shifts": "The blank only adds HfO₂ to HfO₂, which should shift nothing, yet its vacuum step lies 0.26 ± 0.05 V from that of the stack with no layer, for an unknown cause. So the zero of these shifts is unsure by about that much, and those from the blank were mostly more negative than the measured ones.", "threshold_shift_of_all_cells_V": {"mean": -0.456, "standard_error": 0.061, "cells": 127, "mean_from_the_stack_with_no_layer": -0.196}, "r2SCAN": {"vacuum_step_hafnia_less_silica_eV": 0.589, "slab_gap_eV": 2.751, "highest_filled_state_shares": {"Si": 0.0, "O": 0.89, "Hf": 0.03, "Pb": 0.07, "Ti": 0.0}, "lowest_empty_state_shares": {"Si": 0.04, "O": 0.39, "Hf": 0.0, "Pb": 0.51, "Ti": 0.06}, "threshold_shift_V": -2.215, "largest_force_left_eV_per_angstrom": 0.087, "dopants": {"Pb": {"effective_coordination_number": 3.26, "oxygen_bond_angstrom": 2.358, "share_of_its_oxygens_on_Si": 0.69, "share_of_its_oxygens_on_Hf": 0.31}, "Ti": {"effective_coordination_number": 4.83, "oxygen_bond_angstrom": 1.892, "share_of_its_oxygens_on_Si": 0.33, "share_of_its_oxygens_on_Hf": 0.47}}, "Si_O_Si_bridges": 42, "oxygens_on_one_Si": 12, "O_O_bonds": 0}, "structure_from_the_learned_potentials": {"cell_angstrom": [10.5, 10.5, 29.0], "elements": "Si Si O O Si O O Si O Si Si Si O O O O Si Si O O O O Si O O O O O Si O Si O O O O O Si O Si O Si O O O O O O O O O Si O Si Si Si Si O Si O O O O O Si Si O O O O O O Si O O O O O O Hf O O O O O Hf O O Hf O Hf O O Hf O O O Hf Hf O Hf Hf O O Hf O O O O Hf Hf O Hf Hf Hf O O O O Hf O O O O O O O Hf O Hf Hf O O Hf O O O O Hf Hf Hf O Hf O O O O O Pb O Ti Ti Pb O O O Ti Ti O O O Pb O O Pb", "tags": "10011110111001011101001010100101101010011100011111101000111000010011101011221221211222222111112112122221121222212121111222111111212221212121112211111111111111111111", "positions_angstrom": [[8.593, 2.277, 11.188], [10.06, 7.42, 6.132], [2.42, 7.739, 7.271], [3.59, 8.113, 9.6], [1.391, 0.043, 14.183], [0.659, 3.408, 9.34], [6.31, 4.784, 10.222], [6.4, 3.985, 6.679], [5.67, 10.019, 10.224], [6.236, 1.601, 12.687], [6.511, 8.572, 17.05], [7.18, 6.887, 5.826], [9.618, 8.591, 7.184], [6.192, 10.457, 12.646], [2.889, 2.609, 8.195], [0.792, 9.667, 9.952], [1.025, 2.616, 10.794], [7.725, 4.764, 9.484], [6.654, 5.325, 5.736], [5.485, 2.036, 14.031], [2.307, 5.9, 5.475], [6.117, 7.909, 5.096], [5.243, 3.832, 10.948], [0.992, 3.598, 6.669], [4.044, 3.927, 9.865], [8.722, 7.001, 5.267], [9.842, 8.057, 11.334], [6.251, 1.048, 8.243], [8.091, 9.01, 7.549], [2.916, 3.65, 14.105], [3.432, 8.661, 8.121], [1.999, 1.372, 10.36], [0.728, 10.11, 12.692], [0.709, 1.144, 8.116], [8.569, 3.628, 10.279], [4.889, 4.062, 7.248], [8.423, 7.166, 11.386], [2.571, 5.163, 7.95], [4.986, 8.916, 5.721], [3.109, 6.054, 11.003], [1.645, 0.273, 9.146], [8.384, 6.273, 12.686], [0.806, 8.001, 5.228], [0.138, 6.085, 6.893], [6.625, 2.439, 6.098], [5.116, 9.285, 16.583], [7.938, 1.106, 10.302], [8.419, 6.219, 9.935], [10.171, 2.032, 11.439], [7.19, 8.242, 11.453], [3.38, 7.644, 11.137], [2.778, 10.134, 8.114], [0.631, 9.064, 11.474], [1.266, 2.675, 8.004], [3.678, 4.028, 8.315], [6.469, 0.862, 6.618], [4.617, 8.298, 11.966], [5.92, 9.223, 11.619], [7.781, 2.194, 12.6], [7.447, 4.266, 7.878], [7.717, 10.283, 6.562], [4.834, 8.659, 7.327], [3.55, 8.438, 5.034], [6.907, 0.219, 9.466], [1.484, 5.181, 6.724], [7.299, 7.582, 7.312], [1.576, 3.892, 11.619], [7.881, 9.492, 9.035], [0.268, 0.91, 14.901], [5.354, 0.035, 5.693], [1.936, 8.131, 11.667], [2.321, 7.546, 5.656], [2.19, 10.444, 17.664], [8.329, 5.73, 15.776], [3.592, 4.336, 23.915], [6.038, 7.83, 23.962], [6.951, 4.332, 20.43], [6.357, 6.078, 22.15], [7.474, 0.83, 22.43], [3.658, 2.343, 16.708], [3.637, 6.075, 21.954], [4.874, 4.411, 15.703], [1.66, 5.463, 19.464], [8.891, 9.578, 21.954], [7.475, 4.329, 22.436], [8.845, 7.83, 23.911], [3.591, 0.831, 23.906], [2.226, 7.827, 22.432], [6.033, 0.826, 23.955], [8.556, 4.686, 17.357], [7.167, 0.658, 20.308], [4.375, 0.009, 19.17], [1.26, 9.447, 19.307], [10.022, 3.454, 16.752], [8.839, 0.832, 23.907], [3.774, 7.143, 15.852], [3.136, 1.459, 18.631], [10.139, 6.078, 23.539], [10.13, 0.35, 19.951], [2.226, 4.329, 22.436], [4.891, 9.576, 23.534], [6.356, 2.58, 22.148], [1.111, 9.579, 22.152], [3.232, 6.612, 19.153], [4.824, 5.248, 19.044], [6.036, 4.325, 23.966], [3.157, 5.029, 17.425], [8.885, 2.583, 21.954], [4.888, 6.077, 23.542], [2.223, 0.83, 22.435], [3.636, 2.586, 21.956], [8.764, 9.465, 19.575], [7.478, 7.828, 22.436], [1.176, 4.5, 17.472], [1.107, 6.078, 22.145], [8.782, 2.59, 18.959], [2.266, 7.917, 17.914], [7.397, 8.032, 20.381], [10.482, 2.361, 20.043], [8.843, 4.336, 23.912], [3.639, 9.576, 21.95], [1.106, 2.579, 22.145], [2.044, 0.761, 20.259], [4.854, 4.496, 12.347], [7.004, 9.521, 18.346], [10.314, 5.898, 17.836], [3.153, 8.934, 16.44], [2.275, 8.004, 20.367], [10.138, 9.577, 23.541], [10.203, 6.057, 19.992], [0.788, 7.826, 23.962], [0.782, 0.83, 23.964], [4.888, 2.578, 23.541], [4.902, 7.681, 19.911], [0.786, 4.326, 23.962], [1.422, 2.749, 18.644], [3.595, 7.829, 23.904], [5.657, 9.502, 20.071], [10.137, 2.579, 23.539], [6.453, 6.263, 19.584], [2.998, 6.179, 13.591], [6.832, 2.625, 19.521], [6.362, 9.577, 22.142], [8.885, 6.08, 21.954], [6.368, 7.073, 17.693], [2.816, 0.907, 14.175], [8.369, 5.843, 19.079], [0.953, 5.783, 10.221], [5.593, 2.278, 11.302], [3.066, 4.783, 12.613], [4.786, 3.982, 17.486], [9.334, 1.211, 16.432], [1.437, 5.33, 15.676], [4.857, 2.59, 18.928], [10.214, 8.105, 20.023], [3.832, 2.301, 14.844], [3.212, 5.526, 15.419], [1.808, 9.187, 14.973], [6.742, 3.756, 17.693], [7.613, 8.516, 15.857], [6.826, 6.505, 14.405], [9.944, 9.395, 17.876], [10.309, 4.215, 20.614], [9.856, 7.743, 16.125]]}, "structure_after_r2SCAN": {"cell_angstrom": [10.5, 10.5, 29.0], "elements": "Si Si O O Si O O Si O Si Si Si O O O O Si Si O O O O Si O O O O O Si O Si O O O O O Si O Si O Si O O O O O O O O O Si O Si Si Si Si O Si O O O O O Si Si O O O O O O Si O O O O O O Hf O O O O O Hf O O Hf O Hf O O Hf O O O Hf Hf O Hf Hf O O Hf O O O O Hf Hf O Hf Hf Hf O O O O Hf O O O O O O O Hf O Hf Hf O O Hf O O O O Hf Hf Hf O Hf O O O O O Pb O Ti Ti Pb O O O Ti Ti O O O Pb O O Pb", "tags": "10011110111001011101001010100101101010011100011111101000111000010011101011221221211222222111112112122221121222212121111222111111212221212121112211111111111111111111", "positions_angstrom": [[8.522, 2.248, 11.224], [10.06, 7.42, 6.132], [2.42, 7.739, 7.271], [3.583, 8.07, 9.58], [1.253, -0.15, 14.141], [0.6, 3.38, 9.314], [6.277, 4.721, 10.233], [6.4, 3.985, 6.679], [5.622, 9.973, 10.196], [6.138, 1.544, 12.688], [6.067, 8.03, 16.965], [7.18, 6.887, 5.826], [9.618, 8.591, 7.184], [6.187, 10.401, 12.607], [2.889, 2.609, 8.195], [0.748, 9.62, 9.891], [0.934, 2.585, 10.772], [7.689, 4.722, 9.498], [6.654, 5.325, 5.736], [5.328, 1.892, 14.015], [2.307, 5.9, 5.475], [6.117, 7.909, 5.096], [5.194, 3.797, 10.976], [0.992, 3.598, 6.669], [4.017, 3.918, 9.866], [8.722, 7.001, 5.267], [9.763, 7.984, 11.264], [6.251, 1.048, 8.243], [8.091, 9.01, 7.549], [2.719, 3.411, 13.928], [3.432, 8.661, 8.121], [1.937, 1.351, 10.36], [0.602, 10.016, 12.621], [0.709, 1.144, 8.116], [8.528, 3.584, 10.29], [4.889, 4.062, 7.248], [8.345, 7.102, 11.367], [2.571, 5.163, 7.95], [4.986, 8.916, 5.721], [3.093, 6.012, 11.011], [1.616, 0.253, 9.141], [8.289, 6.193, 12.65], [0.806, 8.001, 5.228], [0.138, 6.085, 6.893], [6.625, 2.439, 6.098], [4.739, 8.782, 16.391], [7.88, 1.075, 10.332], [8.363, 6.178, 9.909], [10.102, 1.987, 11.445], [7.109, 8.173, 11.395], [3.335, 7.6, 11.114], [2.778, 10.134, 8.114], [0.546, 8.992, 11.406], [1.266, 2.675, 8.004], [3.678, 4.028, 8.315], [6.469, 0.862, 6.618], [4.539, 8.285, 11.96], [5.865, 9.172, 11.599], [7.671, 2.188, 12.611], [7.447, 4.266, 7.878], [7.717, 10.283, 6.562], [4.834, 8.659, 7.327], [3.55, 8.438, 5.034], [6.867, 0.196, 9.477], [1.484, 5.181, 6.724], [7.299, 7.582, 7.312], [1.467, 3.886, 11.558], [7.861, 9.49, 9.028], [0.098, 0.629, 14.905], [5.354, 0.035, 5.693], [1.854, 8.052, 11.573], [2.321, 7.546, 5.656], [1.553, 9.995, 17.554], [7.869, 5.161, 15.708], [2.987, 3.793, 23.838], [5.432, 7.287, 23.886], [6.429, 3.801, 20.347], [5.752, 5.536, 22.074], [6.868, 0.288, 22.354], [3.197, 1.878, 16.665], [3.031, 5.532, 21.878], [4.357, 3.888, 15.711], [1.122, 4.914, 19.409], [8.285, 9.035, 21.877], [6.869, 3.787, 22.36], [8.239, 7.288, 23.835], [2.986, 0.288, 23.829], [1.62, 7.285, 22.356], [5.427, 0.283, 23.879], [8.047, 4.124, 17.307], [6.572, 0.112, 20.229], [3.79, -0.667, 18.878], [0.705, 8.88, 19.23], [9.536, 2.932, 16.684], [8.233, 0.29, 23.83], [3.232, 6.673, 15.984], [2.577, 0.908, 18.563], [9.533, 5.535, 23.463], [9.548, -0.164, 19.847], [1.62, 3.787, 22.36], [4.285, 9.033, 23.457], [5.75, 2.038, 22.072], [0.505, 9.036, 22.076], [2.676, 6.101, 19.1], [4.276, 4.698, 19.049], [5.431, 3.782, 23.889], [2.646, 4.53, 17.399], [8.279, 2.041, 21.878], [4.282, 5.534, 23.465], [1.617, 0.287, 22.358], [3.03, 2.043, 21.879], [8.217, 8.906, 19.545], [6.872, 7.285, 22.359], [0.676, 3.961, 17.413], [0.501, 5.535, 22.068], [8.246, 2.083, 18.858], [1.747, 7.485, 17.891], [6.797, 7.504, 20.302], [9.938, 1.832, 19.985], [8.237, 3.793, 23.835], [3.033, 9.033, 21.873], [0.5, 2.036, 22.068], [1.508, 0.204, 20.178], [4.801, 4.461, 12.371], [6.512, 8.976, 18.263], [9.812, 5.357, 17.764], [2.764, 8.538, 16.462], [1.689, 7.438, 20.307], [9.532, 9.035, 23.465], [9.674, 5.523, 19.949], [0.182, 7.283, 23.885], [0.176, 0.287, 23.887], [4.282, 2.036, 23.464], [4.345, 7.146, 19.83], [0.18, 3.783, 23.886], [0.887, 2.222, 18.596], [2.989, 7.286, 23.828], [5.079, 8.968, 19.968], [9.531, 2.036, 23.462], [5.93, 5.73, 19.503], [2.667, 5.967, 13.632], [6.322, 2.086, 19.473], [5.756, 9.034, 22.066], [8.279, 5.538, 21.877], [5.828, 6.547, 17.614], [2.624, 0.762, 14.06], [7.847, 5.333, 18.985], [0.91, 5.787, 10.254], [5.5, 2.225, 11.299], [2.96, 4.663, 12.596], [4.258, 3.447, 17.552], [9.137, 0.649, 16.44], [0.978, 4.758, 15.591], [4.327, 2.025, 18.918], [9.638, 7.559, 20.039], [3.641, 2.111, 14.829], [2.745, 5.067, 15.43], [1.711, 8.954, 14.83], [6.191, 3.255, 17.665], [7.228, 7.925, 15.819], [6.567, 6.14, 14.284], [9.46, 8.734, 17.866], [9.714, 3.674, 20.549], [9.485, 7.149, 16.137]]}, "run_times": ["melt and quench of 2 cells with the learned potential PET-MAD, 64 runs (164 atoms): 3,334 to 6,077 s each on 4 vCPUs (AMD EPYC).", "r²SCAN relaxation, 127 runs (164 atoms): 115 to 1,108 s each on 16 vCPUs (AMD EPYC, Intel Xeon).", "HSE06 single point, 4 runs (164 atoms): 477 to 693 s each on 16 vCPUs (AMD EPYC)."]}